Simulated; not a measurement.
{"formula": "In2AmTe4", "space_group": "Cccm", "property": "Bader charges", "method": {"name": "r²SCAN+rVV10, with Bader's analysis of the density", "program": "our DFT code", "known_error": "In our tests on over 100 crystals, our DFT code's and VASP's mean charges of an element differed by 0.01 e in the median, and by about 0.3 e at most, in perchlorates, where our DFT code's match a calculation with all the electrons."}, "notes": ["A Bader charge is not an oxidation state: in a salt it's usually smaller, and in an alloy it also counts how the atoms share the space.", "Our own script averages the atoms' charges, and gives any maximum of the density on a bond between two like atoms of a non-metal or metalloid to those atoms.", "Electrons between the atoms, as in an electride, count as an atom's unless the density has a maximum there.", "The values leave out spin–orbit coupling.", "The remaining notes are on the crystal's structure and ground state.", "Nearly all the compounds of Am from which the hull is built are copies of like elements' compounds, so a missing competing phase is likelier than usual.", "A partly filled 5f shell has several states in r²SCAN, and a calculation can end in one that is up to 0.1 eV per atom above the lowest, with another gap and another ranking of the magnetic orders. In our tests, r²SCAN's volumes for metals with moments on americium ran from 4 to 15% too large. In our tests against measurement, r²SCAN bound trivalent americium too weakly, by about 0.8 eV for each Am atom, and tetravalent by 0.4. So it can make americium divalent where it really isn't.", "The ground state's moments on americium are the spins alone, without the orbital moments that spin–orbit coupling brings. In trivalent americium, the usual kind, the orbital moment cancels the spin, so americium may really have no moment.", "DFT can miss strong correlation in the 5f bands of americium, so the real states at the Fermi level may be quite different.", "r²SCAN+rVV10 can give a metal moments that are too large, or that the real one lacks, and can choose the wrong order."], "caution": "The crystal's structure or ground state is in some doubt; see the notes after the results.", "structure": {"cell": {"a": 7.196, "b": 11.474, "c": 11.605}, "sites": [["In", "8l", 0.0032, 0.2683, 0], ["Am", "4a", 0, 0, 0.25], ["Te", "8k", 0.25, 0.25, 0.1881], ["Te", "8l", 0.2235, 0.9368, 0]], "relaxed_in": "r²SCAN+rVV10", "starting_structure": "a guess, made by putting other elements into another crystal's structure, with its cell estimated from like compounds, by learned potentials and a fit to DFT's volumes"}, "values": {"mean_charges_e": {"In": 0.81, "Am": 1.38, "Te": -0.75}, "mean_basin_volumes_Å3": {"In": 21.9, "Am": 25.9, "Te": 41.6}}, "ground_state": {"method": "r²SCAN+rVV10", "program": "our DFT code", "energy_above_hull_meV_per_atom": 19, "magnetic_order": "antiferromagnetic", "kind_of_order_is_decided_in_this_method": false}, "notes_on_the_results": {"notes": ["The remaining notes are on the crystal's structure and ground state.", "The magnetic order is undecided, since the lowest states are too close to rank with confidence.", "The ground state's bands, in r²SCAN+rVV10, touch or overlap only slightly, and that functional can close a real gap.", "Spin–orbit coupling takes the ground state's density of states at the Fermi level from 0.08 to 0.75 per eV per atom. So large a change may come from a sharp peak, and is then unreliable."]}, "run_times": {"this_property": ["Our DFT code, r²SCAN+rVV10 single point with Bader charges (28 atoms, 120 k-points, spin-polarised): 3.8 min on 16 vCPUs (Intel Xeon)."]}}